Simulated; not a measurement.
{"title": "A matched pair for the selective deposition of HfO₂: Hf(NMe₂)₄, with SiMe₃(NMe₂) as the inhibitor, on W(110) and on InGaZnO₄", "precursor": "Hf(NMe₂)₄ [tetrakis(dimethylamido)hafnium]", "inhibitor": "SiMe₃(NMe₂) [(dimethylamino)trimethylsilane]", "co-reactant": "H₂O [water]", "series": ["Selective deposition: Hf(NMe₂)₄ [tetrakis(dimethylamido)hafnium], after SiMe₃(NMe₂) [(dimethylamino)trimethylsilane], on two surfaces. The first is bare W(110), and the second is each member in turn"], "method": "Plane-wave PAW DFT, on periodic slabs. Learned potentials quenched any glass and proposed the poses and paths, and r²SCAN+rVV10 refined the lowest, so it gives the structures, bond lengths and charges. The other functionals' energies are single points on those structures, with hybrids only where the slab has a gap. A lower pose or path may exist, and only a few sorts of first reaction were searched. On a layer those were up to three sorts at what is left of the surface, and one attack on the inhibitor.", "known_errors": "Such calculations failed our test of whether they predict a measured selectivity. A kinetic rule, which we fixed beforehand, turned their energies into a call of growth on one surface, on the other, or with no selectivity. It was right for 22 of 50 published cases (44%), where always saying “no selectivity” is right for 25. Of the 25 selective cases it got 6 and had 3 backwards, and it called 9 of the other 25 selective. Where all the functionals agreed it was right for 19 of 38. On 24 further cases it got 11, as does that same guess. This tests the slabs, the energies and that rule together, and says nothing of any one energy's accuracy. The simpler comparisons of rates that are given here weren't tested themselves, and neither they nor the methods' agreement should be read as a forecast of whether or where a film grows. Each surface is one small, ideal patch, which is taken to stay as it is. A rate is that of the most reactive site that was found, however scarce, so a face with few such sites can seem as reactive as one with many. Steps, grain boundaries, dirt, later reactions, the precursor's decomposition in the gas and the growth of nuclei are left out, so a ratio of first steps' rates isn't a film's selectivity. This method's transition states missed our check against measurements: r²SCAN+rVV10 put 18 of 19, mostly of small molecules on silicon and metals, lower against the gas than experiments do, and was off by 0.38 eV on average (76% of their mean size, or 3.7 decades in a rate at 250 °C), and rev-vdW-DF2 by 0.30 eV (59%). A second check judged r²SCAN+rVV10's mean errors by pass marks that we fixed beforehand. Its measurements are mostly of small molecules, and its desorptions mostly of weakly bound ones, near 200 K. The 55 free-energy barriers to desorption from metals were 22% off, mostly too high, which passes, but is no better than guessing one value for all (rev-vdW-DF2 was 30% off, mostly too low, and misses). Without Au and Ag r²SCAN+rVV10's error is 32%, which would miss. The 31 on bare oxides and graphite were 18% off, which passes (rev-vdW-DF2 was 29% off, and misses). The 20 prefactors of desorption were 1.5 decades off, mostly too high, which only just passes, but is no better than guessing one value for all. The 16 free-energy barriers to a first reaction on metals were 26% off, mostly too low, which misses (rev-vdW-DF2 was 26% off, mostly too low, and misses). The 14 free-energy barriers to a layer's decomposition on metals were 51% off, mostly too high, which misses, and is no better than guessing one value for all (rev-vdW-DF2 was 50% off, and misses). The worst was four times too high, in a perfect layer that left its fragments no free site, and 3 more layers gave no value. The 10 chances that a precursor reacts at a collision were 4.2 decades off, too high in 8, which misses, and is no better than guessing one value for all (rev-vdW-DF2 was 4.0 decades off, too high in 8, and misses). About half of those references are our estimates from the dose that saturates a face, whereas the calculation is for its best site. The 12 chances that H₂ or CH₄ reacts at a collision with a metal were 1.6 decades off, too high in 12, which passes (rev-vdW-DF2 was 1.0 decades off, too high in 10, and passes). The 43 full layers' densities were 27% off, which misses. On metals the outcome was right for 42 of 43 molecules that react on heating, and 18 of 27 that leave whole, which misses. Another 5 of its slowest cases hadn't ended. No rate was checked for a precursor of Mo, Ru or Hf, on a native oxide, or for any precursor on a layer. The InGaZnO₄ slab isn't in its lowest form. The values here count from the slab as it was prepared, unless they say otherwise.", "definitions": "Energies are electronic ones, in eV, with no zero-point term. A binding energy, a top and a reaction energy count from the surface and the molecule apart, and are negative where they lie lower. A reaction's top is its highest saddle, or what stands in for one, and its products may lie higher still. Its barrier is that top above the whole molecule's bound state, as it's given. No barrier was searched between that state and the gas or a path's start, so the desorption barrier is taken as the binding's size. A reaction's values are those of the site where its path was followed, and its product may lie lower at another. A table of the fastest reaction's rates takes each method's own fastest at each temperature. But on a layer each reaction's way in from the gas was followed too, and gives the top where it's the harder step. A layer's loss counts from the intact layer, with any co-reactant apart. It's that of one of the better-held molecules, so a weaker one may go sooner, and the last ones later. A method that has no value for it is given r²SCAN+rVV10's in the fates. Those and the uptakes are a freshly dosed layer's, before any co-reactant. A star marks what is bound to the surface, and ·H a molecule or ligand that has taken up a hydrogen.", "rates": {"about": "Rates are by transition-state theory, from each named method's energies on r²SCAN+rVV10's structures, with a value for each temperature. The spread is the range of the methods' logarithms. rev-vdW-DF2 and optB88-vdW are close kin, so their agreement shows little. Gases are ideal, with their translation, rigid rotation, symmetry number and spin. Calculated vibrations are r²SCAN+rVV10's harmonic ones, of the whole molecule and of the surface's light atoms that it engages. A small imaginary one counts as real, and any under 50 cm⁻¹ is raised to that. Estimated vibrations come from a rule of ours, which turns a gas's rigid motions into soft vibrations and is fitted to calculated ones, so their prefactors are only typical ones. On 919 calculated states, most of them outside that fit, it misses the free energy's thermal part by 12% on average (about 13-fold in a rate at 280 °C), and by far more with bulky ligands, so it's shifted to match a like calculated state where there is one. For a bulky precursor that is bonded or reacting on an insulator's layer, that shift instead comes from fits of ours to how tightly its structure is held, made on about 4,000 calculated states. With each face left out in turn, they miss those states' thermal part by 5% on average (about threefold in a rate at 250 °C). They're less sure in the most crowded states, and at a top that is no saddle. On a conductor's layer the same fits are used, and are less sure, since they were made on insulators. They're corrected there by half of their mean miss on the clean face, for that precursor or else for others. Every site is taken to cover 0.2 nm², to match the calculated one, to ignore its neighbours and to trap each molecule that strikes it while it's empty. Desorption follows from that by detailed balance. “At once” marks a constant over kT/h, about 10¹³ s⁻¹, where this theory fails and no spread is given. A reaction's rate is how fast an unreacted site is converted for good, if that were its only reaction. A product can fall back until its by-product leaves, or until a further step uses it up, which is assumed to take a second. Only the time that a site spends unreacted is counted, so a rate can exceed that step's. A layer's group that leaves as a molecule counts as lost only once it's in the gas. An H atom that splits off an arriving molecule on a metal is assumed not to return. The rate includes the wait for a molecule, so it can't exceed the collisions, and methods that all reach that limit may still differ on the barrier. Tunnelling, other conformers and a weakly bound molecule's free gliding are left out, so the spread isn't the whole error. These are single steps on an ideal face, and not rates of growth.", "celsius": [150, 250, 350], "pressures_Pa": {"precursor": 10, "inhibitor": 100, "co-reactant": 100}}, "surfaces": {"W(110)": {"is": "bare W(110)", "work_function_eV": {"r²SCAN+rVV10": 4.99}}, "InGaZnO₄": {"is": "amorphous InGaZnO₄ with 6.9 OH per nm²", "note": "This is one patch of 1.2 nm² of one glass, whose sites differ from each other and from other patches'.", "slab's_band_edges_from_the_vacuum_eV": {"r²SCAN+rVV10": {"highest_filled": -5.87, "lowest_empty": -3.96}, "HSE06-D3(BJ)": {"highest_filled": -6.7, "lowest_empty": -3.64}}}}, "precursor_on_the_clean_surfaces": {"W(110)": {"cell": "1.13 nm², 64 atoms before the gas, 3×3 k-points and 510 eV", "whole_molecule": {"held_by": "3 bonds between its Hf and the face's W and 3 bonds between its N and the face's W", "shortest_distances_Å": {"its Hf to the face's W": 2.97, "its N to the face's W": 2.3}, "its_most_stretched_bond": "Hf–N, by 7%", "bader_charge_of_the_bound_molecule_e": -0.37, "binding_energy_eV": {"r²SCAN+rVV10": -4.02, "rev-vdW-DF2": -3.41, "optB88-vdW": -3.36, "spread": "0.66 eV (16%)"}, "vibrations": "calculated", "desorption": {"log10_prefactor_per_second_at_250_C": 23.8, "log10_rate_constant_per_second": {"r²SCAN+rVV10": [-23.7, -14.6, -8.5], "rev-vdW-DF2": [-16.6, -8.8, -3.6], "optB88-vdW": [-15.9, -8.3, -3.2], "spread": [7.8, 6.3, 5.3]}}}, "fastest_reaction_by_r²SCAN+rVV10_at_250_C": {"equation": "Hf(NMe₂)₄ → C₈H₂₃HfN₄* + H*, by C–H scission", "sort": "scission of one of its C–H bonds", "lengths_at_its_top_Å": {"C–H, parting": 1.48}, "bader_charge_of_the_gas's_atoms_at_its_end_e": -1.24, "barrier_eV": {"r²SCAN+rVV10": 0.4, "rev-vdW-DF2": 0.37, "optB88-vdW": 0.44, "spread": "0.07 eV (18%)"}, "vibrations": "calculated", "log10_prefactor_per_second_at_250_C": 13.2}, "log10_rate_of_the_fastest_reaction_per_site_per_second": {"r²SCAN+rVV10": [4.1, 4.1, 4.0], "rev-vdW-DF2": [4.1, 4.1, 4.0], "optB88-vdW": [4.1, 4.1, 4.0], "spread": [0.0, 0.0, 0.0]}, "other_reactions": [{"equation": "Hf(NMe₂)₄ → Hf(NMe₂)₃* + NMe₂*", "doubts": ["Some of these results are doubtful; see the notes after them."], "notes_on_the_results": {"doubts": ["At 250 °C its product mostly falls back.", "One of its bonds parts where no saddle was located, so its saddle is that of another stage."]}}]}, "InGaZnO₄": {"cell": "1.16 nm², 105 atoms before the gas, 1×1 k-points and 540 eV", "doubts": ["Some of these results are doubtful; see the notes after them."], "whole_molecule": {"held_by": "1 bond between its Hf and the face's O, 1 bond between its N and the face's Ga and 1 hydrogen bond between its N and the face's H", "shortest_distances_Å": {"its Hf to the face's O": 2.17, "its N to the face's Ga": 2.0, "its N to the face's H": 1.59}, "its_most_stretched_bond": "Hf–N, by 10%", "bader_charge_of_the_bound_molecule_e": 0.21, "binding_energy_eV": {"r²SCAN+rVV10": -2.8, "rev-vdW-DF2": -2.37, "optB88-vdW": -2.82, "HSE06-D3(BJ)": -2.73, "ωB97M-V": -2.78, "spread": "0.45 eV (16%)"}, "vibrations": "calculated", "desorption": {"log10_prefactor_per_second_at_250_C": 23.0, "log10_rate_constant_per_second": {"r²SCAN+rVV10": [-9.2, -3.1, 1.1], "rev-vdW-DF2": [-4.2, 1.0, 4.5], "optB88-vdW": [-9.6, -3.3, 0.9], "HSE06-D3(BJ)": [-8.4, -2.4, 1.7], "ωB97M-V": [-9.1, -2.9, 1.2], "spread": [5.4, 4.3, 3.6]}}}, "fastest_reaction_by_r²SCAN+rVV10_at_250_C": {"equation": "O–H* + Hf(NMe₂)₄ → O–Hf(NMe₂)₃* + HNMe₂", "doubts": ["Its top is the highest structure on the lowest way through all that DFT's search calculated, and may be no true saddle.", "Some of these results are doubtful; see the notes after them."], "sort": "exchange of its NMe₂ with the face's O–H", "lengths_at_its_top_Å": {"O–H, parting": 1.1, "H–N, forming": 1.46, "Hf–O, forming": 2.17}, "barrier_eV": {"r²SCAN+rVV10": 0.0, "rev-vdW-DF2": 0.0, "optB88-vdW": 0.0, "HSE06-D3(BJ)": 0.01, "spread": "0.01 eV"}, "desorption_barrier_of_the_by_product_eV": {"r²SCAN+rVV10": 0.28, "rev-vdW-DF2": 0.19, "optB88-vdW": 0.25, "HSE06-D3(BJ)": 0.23, "spread": "0.09 eV (32%)"}, "vibrations": "calculated", "log10_prefactor_per_second_at_250_C": 12.4, "notes_on_the_results": {"doubts": ["An approximate top stands in for its transition state, so its rate is rough."]}}, "log10_rate_of_the_fastest_reaction_per_site_per_second": {"r²SCAN+rVV10": [4.1, 4.1, 4.0], "rev-vdW-DF2": [4.1, 4.1, 4.0], "optB88-vdW": [4.1, 4.1, 4.0], "HSE06-D3(BJ)": [4.1, 4.1, 4.0], "spread": [0.0, 0.0, 0.0]}, "other_reactions": [{"equation": "Hf(NMe₂)₄ → Hf(NMe₂)₃* + NMe₂*", "doubts": ["Some of these results are doubtful; see the notes after them."], "r²SCAN+rVV10": {"reaction_energy_eV": -1.89}, "notes_on_the_results": {"doubts": ["At 250 °C its product mostly falls back.", "Its saddle is very loose, or another motion's.", "On its path the molecule comes near its periodic image, so the values include that contact."]}}], "notes_on_the_results": {"doubts": ["The search for poses also met a reacted state (Hf(NMe₂)₄ → HfC₈H₂₄N₄(H)*, with what it took from the face in brackets) at about -3.7 eV in r²SCAN+rVV10, below the bound molecule and every product on the surface that is given. No path to it is given, so the molecule may be held more firmly than these values and rates suggest."]}}}, "inhibitor_on_the_clean_surfaces": {"W(110)": {"cell": "1.13 nm², 64 atoms before the gas, 3×3 k-points and 510 eV", "whole_molecule": {"held_by": "1 bond between its N and the face's W", "shortest_distances_Å": {"its N to the face's W": 2.41}, "its_most_stretched_bond": "Si–N, by 6%", "bader_charge_of_the_bound_molecule_e": -0.08, "binding_energy_eV": {"r²SCAN+rVV10": -1.38, "rev-vdW-DF2": -1.11, "optB88-vdW": -1.14, "spread": "0.27 eV (20%)"}, "vibrations": "calculated", "desorption": {"log10_prefactor_per_second_at_250_C": 19.1, "log10_rate_constant_per_second": {"r²SCAN+rVV10": [3.1, 6.2, 8.3], "rev-vdW-DF2": [6.4, 8.8, 10.5], "optB88-vdW": [6.1, 8.6, 10.2], "spread": [3.3, 2.6, 2.2]}}}, "fastest_reaction_by_r²SCAN+rVV10_at_250_C": {"equation": "SiMe₃(NMe₂) → C₅H₁₄NSi* + H*, by C–H scission", "doubts": ["Some of these results are doubtful; see the notes after them."], "sort": "scission of one of its C–H bonds", "lengths_at_its_top_Å": {"C–H, parting": 1.39}, "bader_charge_of_the_gas's_atoms_at_its_end_e": -1.13, "barrier_eV": {"r²SCAN+rVV10": 0.32, "rev-vdW-DF2": 0.34, "optB88-vdW": 0.43, "spread": "0.11 eV (34%)"}, "vibrations": "calculated", "log10_prefactor_per_second_at_250_C": 12.1, "notes_on_the_results": {"doubts": ["Its reaction energy is that of a lower form of the product, to which no way was calculated."]}}, "log10_rate_of_the_fastest_reaction_per_site_per_second": {"r²SCAN+rVV10": [5.4, 5.3, 5.3], "rev-vdW-DF2": [5.4, 5.3, 4.8], "optB88-vdW": [5.4, 5.2, 4.4], "spread": [0.0, 0.1, 0.9]}, "other_reactions": [{"equation": "SiMe₃(NMe₂) → SiMe₃* + NMe₂*", "doubts": ["Some of these results are doubtful; see the notes after them."], "notes_on_the_results": {"doubts": ["No path was found.", "On its path the molecule comes near its periodic image, so the values include that contact."]}}]}, "InGaZnO₄": {"cell": "1.16 nm², 105 atoms before the gas, 1×1 k-points and 540 eV", "whole_molecule": {"held_by": "1 hydrogen bond between its N and the face's H", "shortest_distances_Å": {"its N to the face's H": 1.63}, "bader_charge_of_the_bound_molecule_e": 0.08, "binding_energy_eV": {"r²SCAN+rVV10": -1.02, "rev-vdW-DF2": -0.89, "optB88-vdW": -1.16, "HSE06-D3(BJ)": -1.07, "ωB97M-V": -1.0, "spread": "0.27 eV (26%)"}, "vibrations": "calculated", "desorption": {"log10_prefactor_per_second_at_250_C": 19.3, "log10_rate_constant_per_second": {"r²SCAN+rVV10": [8.2, 10.4, 11.8], "rev-vdW-DF2": [9.8, 11.7, 12.9], "optB88-vdW": [6.6, 9.0, 10.6], "HSE06-D3(BJ)": [7.6, 9.9, 11.4], "ωB97M-V": [8.4, 10.5, 11.9], "spread": [3.2, 2.7, 2.3]}}}, "fastest_reaction_by_r²SCAN+rVV10_at_250_C": {"equation": "O–H* + SiMe₃(NMe₂) → O–SiMe₃* + HNMe₂", "sort": "exchange of its NMe₂ with the face's O–H", "lengths_at_its_top_Å": {"O–H, parting": 2.31, "H–N, forming": 1.03, "Si–O, forming": 1.81}, "barrier_eV": {"r²SCAN+rVV10": 0.54, "rev-vdW-DF2": 0.6, "optB88-vdW": 0.65, "HSE06-D3(BJ)": 0.68, "spread": "0.14 eV (26%)"}, "desorption_barrier_of_the_by_product_eV": {"r²SCAN+rVV10": 0.56, "rev-vdW-DF2": 0.48, "optB88-vdW": 0.63, "HSE06-D3(BJ)": 0.58, "spread": "0.15 eV (27%)"}, "vibrations": "calculated", "log10_prefactor_per_second_at_250_C": 12.6}, "log10_rate_of_the_fastest_reaction_per_site_per_second": {"r²SCAN+rVV10": [2.5, 1.7, 1.2], "rev-vdW-DF2": [0.2, -0.2, -0.4], "optB88-vdW": [2.9, 2.0, 1.5], "HSE06-D3(BJ)": [1.5, 0.9, 0.5], "spread": [2.7, 2.2, 1.9]}, "other_reactions": [{"equation": "SiMe₃(NMe₂) → SiMe₃* + NMe₂*", "r²SCAN+rVV10": {"reaction_energy_eV": -1.54}, "notes_on_the_results": {"doubts": ["A path with a saddle 0.31 eV lower was passed over, for its poorer product or its other stages."]}}]}}, "inhibitor_layers": {"W(110)": {"form": "a layer of SiC₅H₁₄N from SiMe₃(NMe₂), held by C–W and N–W bonds (SiMe₃(NMe₂) → SiC₅H₁₄N* + ½ H₂)", "molecules_in_the_cell": 3, "molecules_per_nm2": 2.0, "height_Å": 5.4, "bonds_to_the_face": {"Si–W": {"for_each_molecule": 0.3, "mean_Å": 3.18}, "C–W": {"for_each_molecule": 2.3, "mean_Å": 2.36}, "N–W": {"for_each_molecule": 1.0, "mean_Å": 2.4}}, "share_of_the_face_hidden_from_above": 0.84, "widest_opening_from_above_Å": 1.4, "widest_opening_with_one_missing_Å": 7.0, "energy_of_adding_the_first_eV": {"r²SCAN+rVV10": -1.63, "rev-vdW-DF2": -1.39, "optB88-vdW": -1.34, "spread": "0.29 eV (18%)"}, "loss_by_heat": {"equation": "C₅H₁₄NSi* → CH₂* + C₄H₁₂NSi*", "doubts": ["Only the scission of one of each molecule's Si–C bonds was searched. Its other bonds may part far sooner.", "Some of these results are doubtful; see the notes after them."], "top_eV": {"r²SCAN+rVV10": 0.15, "rev-vdW-DF2": 0.16, "optB88-vdW": 0.23, "spread": "0.08 eV (53%)"}, "vibrations": "calculated and estimated", "log10_rate_of_crossing_its_top_per_molecule_per_second": {"r²SCAN+rVV10": [10.7, 11.0, 11.3], "rev-vdW-DF2": [10.5, 10.9, 11.1], "optB88-vdW": [9.7, 10.2, 10.6], "spread": [1.0, 0.8, 0.7]}, "notes_on_the_results": {"doubts": ["By r²SCAN+rVV10 at 250 °C its product mostly falls back, so its rate of crossing is an upper limit on its decomposing by this path.", "In C₅H₁₄NSi* → CH₂* + C₄H₁₂NSi* nothing was followed to the gas. Its products lie where the path ended, which may be far above their lowest places. So the molecule may decompose nearly as fast as it crosses that top."]}}, "loss_by_H₂O": {"equation": "C₅H₁₄NSi* + H₂O → SiMe₃(NMe₂) + OH*", "doubts": ["Some of these results are doubtful; see the notes after them."], "top_eV": {"r²SCAN+rVV10": 0.29, "rev-vdW-DF2": 0.3, "optB88-vdW": 0.22, "spread": "0.08 eV (28%)"}, "reaction_energy_with_the_by_product_in_the_gas_eV": {"r²SCAN+rVV10": 0.43, "rev-vdW-DF2": 0.32, "optB88-vdW": 0.3, "spread": "0.13 eV (30%)"}, "the_same_with_the_product_settled_to_a_lower_form_which_the_rates_do_not_use_eV": {"r²SCAN+rVV10": 0.1, "rev-vdW-DF2": 0.02, "optB88-vdW": 0.02, "spread": "0.08 eV (80%)"}, "vibrations": "calculated", "log10_rate_per_molecule_per_second": {"r²SCAN+rVV10": [-1.4, -0.8, -0.4], "rev-vdW-DF2": [-1.6, -1.0, -0.5], "optB88-vdW": [-0.6, -0.1, 0.2], "spread": [1.0, 0.9, 0.7]}, "notes_on_the_results": {"doubts": ["The layer is crowded, in that its weakest molecule gains 0.3 eV less than a lone one in r²SCAN+rVV10. Any one molecule's loss can relieve that, so a fast loss may only thin the layer."]}}}, "InGaZnO₄": {"form": "a layer of SiC₃H₉ from SiMe₃(NMe₂), held by Si–O bonds, in place of some of the face's H (SiMe₃(NMe₂) + H* → SiC₃H₉* + C₂H₇N)", "molecules_in_the_cell": 4, "molecules_per_nm2": 3.4, "height_Å": 3.4, "bonds_to_the_face": {"Si–O": {"for_each_molecule": 1.0, "mean_Å": 1.65}}, "share_of_the_face_hidden_from_above": 0.95, "widest_opening_from_above_Å": 0.9, "widest_opening_with_one_missing_Å": 3.8, "face's_protons_left_in_the_cell": {"O–H": 4}, "energy_of_adding_the_first_eV": {"r²SCAN+rVV10": -1.07, "rev-vdW-DF2": -0.93, "optB88-vdW": -1.11, "HSE06-D3(BJ)": -1.12, "ωB97M-V": -1.09, "spread": "0.19 eV (18%)"}, "loss_by_heat": {"equation": "C₃H₉OSi* + H* → C₃H₁₀OSi", "doubts": ["Some of these results are doubtful; see the notes after them."], "top_eV": {"r²SCAN+rVV10": 1.59, "rev-vdW-DF2": 1.31, "optB88-vdW": 1.33, "HSE06-D3(BJ)": 1.55, "ωB97M-V": 1.59, "spread": "0.28 eV (18%)"}, "note": "In r²SCAN+rVV10 its top is crossed far faster than this, and the rate is set by the escape of what leaves.", "reaction_energy_with_the_by_product_adsorbed_eV": {"r²SCAN+rVV10": 1.4, "rev-vdW-DF2": 1.13, "optB88-vdW": 1.14, "HSE06-D3(BJ)": 1.39, "ωB97M-V": 1.39, "spread": "0.27 eV (19%)"}, "reaction_energy_with_the_by_product_in_the_gas_eV": {"r²SCAN+rVV10": 2.88, "rev-vdW-DF2": 2.42, "optB88-vdW": 2.71, "HSE06-D3(BJ)": 2.87, "ωB97M-V": 2.98, "spread": "0.56 eV (19%)"}, "vibrations": "calculated", "log10_rate_per_molecule_per_second": {"r²SCAN+rVV10": [-14.4, -8.1, -3.8], "rev-vdW-DF2": [-8.9, -3.6, -0.1], "optB88-vdW": [-12.4, -6.4, -2.4], "HSE06-D3(BJ)": [-14.2, -8.0, -3.7], "ωB97M-V": [-15.5, -9.0, -4.6], "spread": [6.6, 5.4, 4.5]}, "notes_on_the_results": {"doubts": ["Its saddle is very loose, or another motion's.", "The layer is crowded, in that its weakest molecule gains 0.4 eV less than a lone one in r²SCAN+rVV10. Any one molecule's loss can relieve that, so a fast loss may only thin the layer."]}}}}, "precursor_on_a_full_layer": {"InGaZnO₄": {"cell": "1.16 nm², with 153 atoms in the slab and its layer, 1×1 k-points and a cutoff of 540 eV", "not_searched": ["The clean face's reaction Hf(NMe₂)₄ → Hf(NMe₂)₃* + NMe₂* wasn't searched here."], "whole_molecule": {"held_by": "no bond or hydrogen bond, going by distances", "shortest_distances_Å": {"its Hf to an inhibitor's H": 3.21}, "height_of_its_Hf_above_the_undisturbed_layer's_highest_heavy_atom_Å": 3.7, "bader_charge_of_the_bound_molecule_e": 0.01, "binding_energy_eV": {"r²SCAN+rVV10": -0.61, "rev-vdW-DF2": -0.56, "optB88-vdW": -0.86, "HSE06-D3(BJ)": -0.68, "spread": "0.30 eV (49%)"}, "vibrations": "estimated", "desorption": {"log10_rate_constant_per_second": {"r²SCAN+rVV10": ["at once", "at once", "at once"], "rev-vdW-DF2": ["at once", "at once", "at once"], "optB88-vdW": [10.1, 11.9, 13.0], "HSE06-D3(BJ)": [12.3, "at once", "at once"]}}}, "fastest_reaction_by_r²SCAN+rVV10_at_250_C": {"equation": "O–H* + Hf(NMe₂)₄ → O–Hf(NMe₂)₃* + HNMe₂", "doubts": ["Some of these results are doubtful; see the notes after them."], "sort": "exchange of its NMe₂ with the face's O–H", "lengths_at_its_top_Å": {"O–H, parting": 1.22, "H–N, forming": 1.33, "Hf–O, forming": 2.4}, "reaction_energy_with_the_by_product_in_the_gas_eV": {"r²SCAN+rVV10": 0.7, "rev-vdW-DF2": 0.89, "optB88-vdW": 0.59, "HSE06-D3(BJ)": 0.64, "spread": "0.30 eV (43%)"}, "desorption_barrier_of_the_by_product_eV": "The products lie under 0.1 eV higher apart than where the path ended, which may be a strained state.", "vibrations": "estimated", "log10_prefactor_per_second_at_250_C": 8.9, "notes_on_the_results": {"doubts": ["Its saddle wasn't followed down to the reactants and the products.", "The search drew one of the face's own O atoms 2.2 Å up, and the energies include that. No barrier to that was calculated.", "The search drew one of the face's own O atoms 2.2 Å up in the products, and the energies include that. No barrier to that was calculated.", "Other bonds changed too, or an inhibitor was pushed up, and the energies include that."]}}, "log10_rate_of_the_fastest_reaction_per_site_per_second": {"rev-vdW-DF2": [-31.7, -26.9, -23.6], "optB88-vdW": [-27.4, -23.4, -20.7], "HSE06-D3(BJ)": [-30.5, -25.9, -22.8]}}}, "precursor_on_a_layer_with_one_molecule_missing": {"W(110)": {"note": "These take the layer as given, though r²SCAN+rVV10 doesn't show it to stay at 150 or 250 or 350 °C.", "cell": "1.48 nm², with 126 atoms in the slab and its layer, 2×2 k-points and a cutoff of 510 eV", "not_searched": ["No further reaction was searched, since in the learned potential the precursor reacts freely with the face itself."], "whole_molecule": {"held_by": "bonding of its Hf to the face's W and bonding of its N to the face's W", "shortest_distances_Å": {"its Hf to the face's W": 2.97}, "height_of_its_Hf_above_the_undisturbed_layer's_highest_heavy_atom_Å": -2.2, "bader_charge_of_the_bound_molecule_e": -0.47, "binding_energy_eV": {"r²SCAN+rVV10": -2.35, "rev-vdW-DF2": -1.78, "optB88-vdW": -1.86, "spread": "0.57 eV (24%)"}, "vibrations": "estimated", "desorption": {"log10_prefactor_per_second_at_250_C": 25.2, "log10_rate_constant_per_second": {"r²SCAN+rVV10": [-2.1, 3.1, 6.6], "rev-vdW-DF2": [4.7, 8.7, 11.3], "optB88-vdW": [3.8, 7.9, 10.7], "spread": [6.8, 5.6, 4.7]}}}, "fastest_reaction_by_r²SCAN+rVV10_at_250_C": {"equation": "Hf(NMe₂)₄ → C₈H₂₃HfN₄* + H*, by C–H scission", "doubts": ["Some of these results are doubtful; see the notes after them."], "sort": "scission of one of its C–H bonds", "lengths_at_its_top_Å": {"C–H, parting": 1.37}, "barrier_eV": {"r²SCAN+rVV10": 0.35, "rev-vdW-DF2": 0.31, "optB88-vdW": 0.34, "spread": "0.04 eV (11%)"}, "top_eV": {"r²SCAN+rVV10": -2.0, "rev-vdW-DF2": -1.47, "optB88-vdW": -1.52, "spread": "0.53 eV (26%)"}, "vibrations": "estimated", "log10_prefactor_per_second_at_250_C": 13.7, "notes_on_the_results": {"doubts": ["Its saddle wasn't followed down to the reactants and the products."]}}, "log10_rate_of_the_fastest_reaction_per_site_per_second": {"r²SCAN+rVV10": [4.1, 4.1, 4.0], "rev-vdW-DF2": [4.1, 4.1, 3.8], "optB88-vdW": [4.1, 4.1, 4.0], "spread": [0.0, 0.0, 0.2]}}, "InGaZnO₄": {"cell": "1.16 nm², with 141 atoms in the slab and its layer, 1×1 k-points and a cutoff of 540 eV", "not_searched": ["The clean face's reaction Hf(NMe₂)₄ → Hf(NMe₂)₃* + NMe₂* wasn't searched here."], "whole_molecule": {"held_by": "no bond or hydrogen bond, going by distances", "shortest_distances_Å": {"its H to the face's O": 2.36}, "height_of_its_Hf_above_the_undisturbed_layer's_highest_heavy_atom_Å": 2.4, "bader_charge_of_the_bound_molecule_e": 0.0, "binding_energy_eV": {"r²SCAN+rVV10": -0.8, "rev-vdW-DF2": -0.69, "optB88-vdW": -1.07, "HSE06-D3(BJ)": -0.88, "spread": "0.38 eV (48%)"}, "vibrations": "estimated", "desorption": {"log10_prefactor_per_second_at_250_C": 19.1, "log10_rate_constant_per_second": {"r²SCAN+rVV10": [10.9, 12.5, "at once"], "rev-vdW-DF2": [12.2, "at once", "at once"], "optB88-vdW": [7.7, 9.9, 11.4], "HSE06-D3(BJ)": [9.9, 11.7, 12.9], "spread": [4.5, null, null]}}}, "fastest_reaction_by_r²SCAN+rVV10_at_250_C": {"equation": "O–H* + Hf(NMe₂)₄ → O–Hf(NMe₂)₃* + HNMe₂", "doubts": ["Some of these results are doubtful; see the notes after them."], "sort": "exchange of its NMe₂ with the face's O–H", "lengths_at_its_top_Å": {"O–H, parting": 1.17, "H–N, forming": 1.31, "Hf–O, forming": 2.35}, "barrier_eV": {"r²SCAN+rVV10": 0.98, "rev-vdW-DF2": 1.27, "optB88-vdW": 1.2, "HSE06-D3(BJ)": 1.16, "spread": "0.29 eV (30%)"}, "top_eV": {"r²SCAN+rVV10": 0.18, "rev-vdW-DF2": 0.58, "optB88-vdW": 0.13, "HSE06-D3(BJ)": 0.28, "spread": "0.45 eV (250%)"}, "reaction_energy_with_the_by_product_in_the_gas_eV": {"r²SCAN+rVV10": -0.52, "rev-vdW-DF2": -0.24, "optB88-vdW": -0.58, "HSE06-D3(BJ)": -0.58, "spread": "0.34 eV (65%)"}, "vibrations": "calculated and estimated", "log10_prefactor_per_second_at_250_C": 8.6, "notes_on_the_results": {"doubts": ["Other bonds changed too, or an inhibitor was pushed up, and the energies include that."]}}, "log10_rate_of_the_fastest_reaction_per_site_per_second": {"r²SCAN+rVV10": [-9.3, -8.8, -8.4], "rev-vdW-DF2": [-14.0, -12.6, -11.6], "optB88-vdW": [-8.6, -8.3, -8.0], "HSE06-D3(BJ)": [-10.5, -9.7, -9.2], "spread": [5.4, 4.3, 3.6]}, "other_reactions": [{"equation": "O–[C₃H₉Si]* + Hf(NMe₂)₄ → O–Hf(NMe₂)₃* + [C₃H₉Si]NMe₂, where the inhibitor's group is in square brackets", "r²SCAN+rVV10": {"reaction_energy_with_the_by_product_in_the_gas_eV": -0.02}}]}}, "comparison": {"about": "These are calculated steps on ideal slabs, and no forecast of whether or where a film grows, even where the methods agree. A rule that we built on such steps called 22 of 50 published cases of selective deposition rightly (44%), where always saying “no selectivity” gets 25. What follows comes from the same states as the rates above. The precursor's uptake is how often an empty site gains it for at least a second. Where the bound molecule stays that long, every collision is assumed to count, less any that a calculated saddle before that state turns back. Otherwise it's the collisions times the chance of its likeliest reaction that leaves its central atom there. It has a range where a product can fall back or carry that atom off, or where the whole molecule, if it ignored its neighbours, would fill most sites but leaves within a second, as the further step that uses that state up takes a second or no time. Where r²SCAN+rVV10 has a by-product leave within that second, its calculated exit is the further step, and gives no range. By our own criterion the inhibitor stays where a lone molecule takes the layer's form within 100 s at 100 Pa, and then can't return to the gas within a second. A form that loses an H to a metal, or an acidic one to a bare metallic nitride's N or a metal's adsorbed O (whose hop to the metal is assumed), stays instead unless it's over 0.2 eV uphill in free energy, with that H adsorbed or gone as H₂ at 0.1 Pa, and always where we lack the H's energy. The layer is then taken to be complete, unless heat removes one of its molecules, or takes one over the top of a scission on a metal (other than a β hydrogen's), within a second, which may only thin it, and the precursor then has no rate. Nor has it where a form that wouldn't last crosses such a top, or loses one of two fragments other than H, sooner than it returns to the gas. Otherwise, where no form stays the surface is taken to be clean, though a few molecules may still break there, and where only another form does, whose layer wasn't calculated, the precursor has no rate. A layer is full by our own cut-off on what a further molecule gains, and a missing molecule's site is as it was before the inhibitor came. Further bonds, cross-links and reactions of a molecule's leftover ligands are left out, and only a few sorts of loss were searched. A form that has given off a by-product is assumed not to return, though on a hydroxylated oxide it might, by taking a neighbouring OH's proton.", "the_inhibitor's_fate": {"W(110)": {"note": "These leave out a possible way of decomposing, which wasn't searched.", "r²SCAN+rVV10": ["thins or decomposes", "thins or decomposes", "thins or decomposes"], "rev-vdW-DF2": ["thins or decomposes", "thins or decomposes", "thins or decomposes"], "optB88-vdW": ["thins or decomposes", "thins or decomposes", "thins or decomposes"]}, "InGaZnO₄": {"r²SCAN+rVV10": ["stays", "stays", "stays"], "rev-vdW-DF2": ["stays", "stays", "stays"], "optB88-vdW": ["stays", "stays", "stays"], "HSE06-D3(BJ)": ["stays", "stays", "stays"]}}, "log10_of_the_precursor's_uptake_on_W(110)_over_that_on_InGaZnO₄": {"without the inhibitor": {"r²SCAN+rVV10": [0.0, 0.0, 0.0], "rev-vdW-DF2": [0.0, 0.0, 0.0], "optB88-vdW": [0.0, 0.0, 0.0], "spread": [0.0, 0.0, 0.0]}}, "at_250_C": {"the inhibitor": "By r²SCAN+rVV10, on W(110) the inhibitor thins or decomposes, and on InGaZnO₄ it stays. On W(110) heat breaks up a better-held molecule of the layer in very roughly 10^-11 s (C₅H₁₄NSi* → CH₂* + C₄H₁₂NSi*, -0.3 eV), though its fragments may rejoin. What that leaves can differ from the calculated gap. On W(110) H₂O removes a better-held molecule of the layer in about 10^1 s (C₅H₁₄NSi* + H₂O → SiMe₃(NMe₂) + OH*, +0.4 eV), which may only thin it, as it's crowded. What that leaves can differ from the calculated gap. On InGaZnO₄ no rate is given for the layer's loss by H₂O.", "without the inhibitor": "By r²SCAN+rVV10, on W(110) the precursor binds by 4.0 eV and stays, and is assumed to be taken up at every collision, which is an upper limit, as any barrier on its way in is left out. On InGaZnO₄ the precursor binds by 2.8 eV and stays, and is assumed to be taken up at every collision, which is an upper limit, as any barrier on its way in is left out. Its calculated uptake is within tenfold on the two by all 3 methods. It's over 1 s⁻¹ on both by all 3 methods."}}, "run_times": {"about": "Measured hours of all the calculations that this pair draws on, most of which other records share. A card is a GPU.", "programs": ["dft", "dft", "PET-MAD-S 1.6.0", "simple-dftd3 1.7"], "r²SCAN+rVV10": {"core_hours": 1847.46}, "rev-vdW-DF2": {"core_hours": 127.52}, "optB88-vdW": {"core_hours": 125.95}, "HSE06-D3(BJ)": {"core_hours": 87.18, "card_hours": 0.01}, "ωB97M-V": {"core_hours": 83.83, "card_hours": 0.03}, "searches, and other runs": {"core_hours": 547.71, "card_hours": 0.36}}}